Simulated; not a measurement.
{"formula": "CrPuS3", "space_group": "Pnma", "property": "electric field gradients and quadrupole couplings", "method": {"name": "r²SCAN", "program": "dft", "known_error": "In our tests on 74 crystals, none a known magnet or with a U, 83 quadrupole couplings lay typically 10% from the measured ones, but small ones can be far off, and in four salts with nearly degenerate d orbitals Fe's Mössbauer splittings were mostly 1.6 to 3 times too large."}, "notes": ["The gradients are for atoms at rest. Vzz is the tensor's principal value of largest size. A coupling is the size of eQVzz/h, for the isotope's tabulated quadrupole moment Q (Stone, IAEA, INDC(NDS)-0833, 2021). A site's number counts its element's sites in the structure's order.", "Spin–orbit coupling is left out, which can move the gradients at and beside Pu. In our tests it moved some heavy elements' by next to nothing, and Bi's in Bi₂Se₃ by over half.", "The remaining notes are on the crystal's structure and ground state.", "A partly filled 5f shell has several states in r²SCAN, and a calculation can end in one that is up to 0.1 eV per atom above the lowest, with another gap and another ranking of the magnetic orders.", "r²SCAN puts the filled 5f levels of plutonium too high and the empty ones too low, which can close a gap, and then makes its magnetic order unreliable.", "r²SCAN can give a metal moments that are too large, or that the real one lacks, and can choose the wrong order."], "caution": "Some of these results are doubtful; see the notes after them.", "values": {"sites": {"Cr": {"Vzz_1e21_V_per_m2": -2.6, "asymmetry": 0.65, "isotope": "53Cr", "quadrupole_coupling_size_MHz": 9.42, "highest_NQR_line_MHz": 5.03}, "Pu": {"Vzz_1e21_V_per_m2": null}, "S1": {"Vzz_1e21_V_per_m2": -0.76, "asymmetry": 0.99, "isotope": "33S", "quadrupole_coupling_size_MHz": 1.28, "highest_NQR_line_MHz": 0.737}, "S2": {"Vzz_1e21_V_per_m2": -4.58, "asymmetry": 0.41, "isotope": "33S", "quadrupole_coupling_size_MHz": 7.68, "highest_NQR_line_MHz": 3.95}, "S3": {"Vzz_1e21_V_per_m2": -2.54, "asymmetry": 0.12, "Vzz_axis": "along b", "isotope": "33S", "quadrupole_coupling_size_MHz": 4.26, "highest_NQR_line_MHz": 2.14}}}, "structure": {"cell": {"a": 7.645, "b": 3.743, "c": 13.045}, "sites": [["Cr", "4c", 0.1545, 0.25, 0.0529], ["Pu", "4c", 0.4069, 0.25, 0.8298], ["S", "4c", 0.0197, 0.25, 0.8886], ["S", "4c", 0.1604, 0.25, 0.4968], ["S", "4c", 0.3055, 0.25, 0.2114]], "relaxed_in": "r²SCAN", "starting_structure": "a guess, made by putting other elements into another crystal's structure, and relaxing or resizing it with learned potentials"}, "ground_state": {"method": "r²SCAN", "program": "dft", "energy_above_hull_meV_per_atom": 2, "magnetic_order": "ferrimagnetic", "kind_of_order_is_decided_in_this_method": false}, "notes_on_the_results": {"notes": ["In 10²¹ V/m², Vzz comes out as +26.0 (asymmetry 0.35) at Pu. That isn't given as a value, since the f shell may be partly filled, and this calculation can't be relied on for which of its orbitals are filled.", "By Löwdin's projections, S1's p orbital along the axis of Vzz holds 1.55 electrons, and the two across it 1.55 each on average; S2's p orbital along the axis of Vzz holds 1.59 electrons, and the two across it 1.50 each on average; S3's p orbital along the axis of Vzz holds 1.56 electrons, and the two across it 1.52 each on average. These counts move charge from anions to cations, so they compare only between sites with like neighbours, and to about 0.03 electron. In our tests an imbalance of under 0.2 electron followed the gradient poorly.", "At Cr, a coarser mesh of k-points may change the gradient by up to a quarter, or by 0.04 × 10²¹ V/m² where it is small.", "The gradients are those of the magnetic state, whose order, uneven filling of the orbitals or slight distortion can give a site a gradient or an asymmetry that the structure's symmetry forbids. Where it makes a site's atoms differ, the largest is given. Vzz runs from ±0.66 to 0.76 at S1, from −2.54 to −2.30 at S3, from −2.60 to −1.68 at Cr and from +19.6 to +26.0 at Pu. An NQR line leaves out the hyperfine field of that order, which would split it.", "Where the asymmetry is near 1, Vzz's sign and axis say little.", "The remaining notes are on the crystal's structure and ground state.", "The ground state's moments on plutonium are the spins alone, without the orbital moments that spin–orbit coupling brings. The real moments on plutonium, and their order, may be quite different, or they may vanish.", "The magnetic order is undecided, since the lowest states are too close to rank with confidence.", "The ground state's bands, in r²SCAN, touch or overlap only slightly, and that functional can close a real gap.", "Spin–orbit coupling takes the ground state's density of states at the Fermi level from 0.08 to 0.29 per eV per atom."]}, "run_times": {"this_property": ["r²SCAN single point with electric field gradients, 2 runs (20 atoms, spin-polarised): 7.5 min (504 k-points) and 12 min (240 k-points) on 16 vCPUs (Intel Xeon).", "r²SCAN single point (20 atoms, 240 k-points, spin-polarised): 5.2 min on 16 vCPUs (Intel Xeon).", "Together these used 6.6 vCPU-hours."]}}